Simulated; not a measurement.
{"film": "amorphous In–Ga–Zn oxide (In:Ga:Zn = 1:1:2)", "atoms_in_a_cell": {"In": 18, "Ga": 18, "Zn": 36, "O": 90}, "method": "Plane-wave PAW calculations in our DFT code, on periodic amorphous cells of about 72 metal atoms, which a learned potential quenched and r²SCAN relaxed. The other methods are single points there, and the nuclei are at rest. DD-PBE0 has 1/ε∞ of exact exchange, and HISS is a double range-separated hybrid. DD-RSH-CAM has Thomas and Fermi's range here, counting the d shells, which isn't fitted to ε(q) as the published method's is. In the gaps that share is 0.28 and that range 1.28 Å⁻¹, while for ε∞ DD-PBE0's share is 1.11 over r²SCAN's ε∞ of the cell. The structures are from the one k-point (¼, ¼, ¼), and the levels and masses from a 2×2×2 mesh that includes Γ. Permittivities are by perturbation theory, with the field on a shifted 2×2×2 mesh. The middle of the smooth cutoff is at 540 eV, or 510 in the hybrids and 570 in TASK, and the ageing's trials were at 330.", "film's_making": "The film is modelled by 8 cubic, periodic and stoichiometric cells of 162 atoms, with no surface and no hydrogen of their own. A learned potential cooled each from a melt, at 30 K/ps from 1,900 to 700 K, at no pressure. Most compositions were cooled more slowly, but those like this one then tend to crystallise. r²SCAN relaxed the cells to zero pressure, though a cube keeps a shear stress of about 1 GPa, and aged them: it put a vacancy (neutral, and +2) or a proton at each O, or a hydride beside each metal atom, relaxed, undid that and relaxed again, and kept any form that was over 0.04 eV lower with no O–O or metal–metal bond. A wider search can still find lower ones. A sputtered or ALD film isn't made so, and its structure may differ.", "definitions": "The gap is from the highest filled level to the lowest empty one. The former is a localised tail state, so it isn't a Tauc gap. An edge's zero is the electrostatic potential within 0.5 Å of the O nuclei, less the free atom's, as a mean. It depends on the PAW datasets, so only changes between films in one method mean anything. Those aren't band offsets, since the zero moves with O's neighbours, as a core level does. The mass is the mean of three at the conduction band's minimum, with no carriers. The ions' part is harmonic and at fixed strain, and one soft mode can raise it greatly, so a film's is its cells' median. A metal atom is bonded to each O within 2.65 Å for In, 2.4 for Ga and 2.5 for Zn. The number of atoms that a state is spread over is the inverse of the sum of their shares' squares. Bragg strength is the mean of the three largest |⟨exp(ik·r)⟩|², and crystal-like atoms are counted by Steinhardt's q₆, each for the more ordered of the cations and the anions. A cell that passed 0.35 or 25% was dropped.", "known_errors": "In one cell of InGaZnO₄, Γ alone gave gaps within 0.05 eV (1.1%) of this mesh's in r²SCAN, TASK, HSE06, PBE0, DD-RSH-CAM and G₀W₀, and finer meshes raised r²SCAN's ε∞ by 0.4%. G₀W₀'s gap there, at Γ, was 21% wider from HSE06 than from r²SCAN. Before any ageing, eight cells of InGaZnO₄ that were three times as large had mean gaps at Γ 11 ± 4% narrower in r²SCAN and 7 ± 2% in HSE06 than eight of this size (with standard errors). So the gap isn't converged in size, probably since a larger cell holds a deeper tail state. In r²SCAN those cells were 1.3 ± 0.8% denser, and their mean bonds 0.1 to 0.2% longer. For ten cells drawn at random across the films, r²SCAN in VASP (at 600 eV, with its own PAW datasets) gave gaps at Γ 1.2 to 2.7% narrower than our DFT code's, and pressures of 0.8 to 1.1 GPa, which our DFT code's stiffnesses turn into 0.8 to 1.2% more volume. With harder datasets, at 750 eV and Γ alone, one of them had −0.6 GPa.", "lab_check": "Against measured films, r²SCAN's densities of InGaZnO₄, In₂O₃ and Ga₂O₃ were 2.3% off and the peaks of six bond lengths 0.9% (root mean squares), within our bars of 5 and 2%. Ten measured gaps, of eight compositions from In:Ga:Zn 1:0:1 to Ga₂O₃, were compared with the nearest of ours. On average HSE06's were 21% too narrow, which misses our bar of 15%, r²SCAN's 56%, TASK's 25% and those of G₀W₀ on r²SCAN 6%, while HISS's were 8% too wide, DD-PBE0's 9% and DD-RSH-CAM's 34%. A measured gap is an extrapolated onset, which leaves out the tail states that set these. HSE06's changes with composition were off by 18% of the measured changes (0.14 eV), within our bar of 50%. With no bar set, for InGaZnO₄ and Ga₂O₃ the root of DD-PBE0's ε∞ was 3 to 5% under the refractive index at 620 to 980 nm, and that ε∞ with the ions' part was 1 and 10% over the static permittivity. The masses and edges weren't checked.", "cell": 1, "structure_in_r²SCAN": {"cube's_side_Å": 12.8108, "positions_Å": ["In 4.908 5.595 12.063", "In 8.137 1.782 3.418", "In 7.171 7.315 10.207", "In 5.849 0.748 8.393", "In 9.318 9.502 11.603", "In 1.031 1.351 4.742", "In 11.617 11.820 11.054", "In 11.367 6.636 5.711", "In 11.534 0.679 1.986", "In 4.330 11.275 0.737", "In 2.347 10.881 6.146", "In 5.911 4.468 2.023", "In 1.364 11.244 2.972", "In 12.315 3.467 6.679", "In 7.693 10.892 9.038", "In 10.210 5.909 12.076", "In 6.825 7.295 4.241", "In 12.364 4.821 9.873", "Ga 7.408 0.180 5.607", "Ga 11.691 9.700 6.167", "Ga 0.991 5.099 4.591", "Ga 9.089 12.109 0.743", "Ga 8.495 9.941 5.848", "Ga 6.769 0.836 1.104", "Ga 10.462 3.514 1.563", "Ga 1.466 0.200 0.045", "Ga 0.511 11.324 8.543", "Ga 0.656 8.226 3.525", "Ga 2.737 5.810 2.036", "Ga 6.847 3.755 9.584", "Ga 9.835 8.404 8.482", "Ga 1.940 7.172 10.409", "Ga 3.455 8.292 5.034", "Ga 11.456 9.862 1.385", "Ga 3.236 3.212 0.543", "Ga 4.889 9.166 11.656", "Zn 3.623 3.389 3.974", "Zn 9.470 3.351 10.292", "Zn 10.762 0.922 5.384", "Zn 3.615 0.996 2.236", "Zn 6.915 7.358 7.263", "Zn 4.977 8.372 1.977", "Zn 4.499 5.949 9.110", "Zn 2.026 10.254 11.129", "Zn 11.339 1.419 8.615", "Zn 9.487 5.363 8.180", "Zn 0.885 2.130 10.268", "Zn 11.510 6.410 2.143", "Zn 4.178 3.203 7.436", "Zn 7.560 9.903 2.164", "Zn 12.341 8.642 10.867", "Zn 4.832 11.190 3.674", "Zn 4.387 5.620 6.023", "Zn 6.207 12.455 11.261", "Zn 4.112 2.243 10.486", "Zn 7.340 7.071 0.538", "Zn 6.641 4.197 5.247", "Zn 8.731 2.688 6.872", "Zn 1.965 6.322 7.354", "Zn 9.962 8.394 3.635", "Zn 3.950 8.678 8.465", "Zn 7.777 3.502 12.724", "Zn 8.912 0.510 10.801", "Zn 9.799 11.444 3.881", "Zn 5.475 10.530 6.513", "Zn 9.064 5.009 4.064", "Zn 0.265 4.264 0.317", "Zn 11.527 1.961 12.017", "Zn 4.506 0.879 5.226", "Zn 3.963 11.531 9.439", "Zn 2.296 1.056 7.851", "Zn 1.914 8.570 0.740", "O 2.075 4.641 0.754", "O 7.049 5.264 3.520", "O 4.288 11.683 5.369", "O 4.785 3.715 5.480", "O 2.533 11.598 12.372", "O 5.681 10.398 2.253", "O 4.152 1.272 7.096", "O 5.830 7.603 11.890", "O 0.378 10.343 6.993", "O 7.718 0.267 12.405", "O 6.291 6.007 6.011", "O 10.786 8.226 1.926", "O 4.826 8.029 3.890", "O 12.468 3.141 8.740", "O 2.326 11.808 8.193", "O 3.843 9.072 0.491", "O 0.488 5.530 6.380", "O 5.422 2.817 8.973", "O 7.592 9.332 10.374", "O 8.678 10.316 0.612", "O 10.291 5.113 10.105", "O 7.998 12.716 2.163", "O 3.294 11.795 2.502", "O 5.611 11.274 8.323", "O 0.518 12.516 1.545", "O 3.033 1.553 4.049", "O 4.290 3.183 2.113", "O 5.646 10.783 12.010", "O 11.952 5.872 0.329", "O 7.157 8.617 5.836", "O 3.841 9.347 6.594", "O 7.134 2.628 1.614", "O 4.463 6.057 1.405", "O 10.547 8.481 10.153", "O 0.444 9.573 2.063", "O 5.574 7.603 8.676", "O 2.867 6.710 5.649", "O 8.516 7.020 8.484", "O 10.598 2.009 6.903", "O 2.003 9.294 4.401", "O 0.254 3.410 4.688", "O 7.359 1.296 7.035", "O 8.325 3.817 8.434", "O 0.348 10.425 10.159", "O 6.184 5.383 10.156", "O 7.692 2.863 10.942", "O 9.602 11.407 10.588", "O 10.584 0.186 0.013", "O 0.842 1.651 6.764", "O 0.178 6.680 10.200", "O 12.058 12.536 9.004", "O 6.286 0.937 4.328", "O 12.043 2.671 1.024", "O 2.330 7.640 8.665", "O 9.684 3.944 12.716", "O 10.271 10.748 5.699", "O 11.107 8.185 7.157", "O 3.421 6.193 10.768", "O 4.691 0.352 10.245", "O 8.689 7.280 11.972", "O 7.212 11.265 6.045", "O 5.037 0.465 0.956", "O 6.985 7.934 2.164", "O 9.903 2.013 2.418", "O 1.855 7.392 2.231", "O 10.710 11.399 2.196", "O 4.363 3.501 11.952", "O 0.023 3.476 11.375", "O 3.551 4.996 7.758", "O 12.693 6.409 3.816", "O 9.056 0.303 4.728", "O 8.361 3.344 4.975", "O 2.422 1.609 0.714", "O 1.413 8.445 11.705", "O 0.249 0.615 11.519", "O 11.457 9.950 12.347", "O 7.417 0.017 9.655", "O 3.749 9.678 10.218", "O 1.331 12.059 4.826", "O 10.292 4.971 2.608", "O 8.836 9.775 7.757", "O 10.686 4.953 6.766", "O 11.990 0.704 4.022", "O 2.519 2.111 9.441", "O 11.947 8.686 4.625", "O 6.792 5.175 0.265", "O 10.403 1.689 10.370", "O 8.645 9.811 3.847", "O 9.467 6.832 4.680", "O 2.518 4.912 3.626"], "greatest_shear_stress_from_being_held_cubic_GPa": 1.0}, "network_in_r²SCAN": {"percent_of_atoms_by_their_number_of_bonds": {"In": {"4": 11, "5": 28, "6": 61}, "Ga": {"4": 83, "5": 17}, "Zn": {"3": 6, "4": 83, "5": 11}, "O": {"3": 44, "4": 56}}, "bonds'_quartiles_Å": {"In–O": [2.096, 2.172, 2.246], "Ga–O": [1.83, 1.854, 1.896], "Zn–O": [1.94, 1.985, 2.028]}, "percent_of_linked_polyhedra_that_share": {"a corner": 82, "an edge": 18, "a face": 0}, "radius_of_a_cell's_widest_void_to_the_nuclei_Å": 2.7, "Bragg_strength": 0.18, "percent_of_crystal-like_atoms": 2, "mean_Bader_charges_e": {"In": 1.93, "Ga": 1.93, "Zn": 1.31, "O": -1.3}}, "edge_states_in_HSE06": {"highest_filled": {"atoms_that_it_is_spread_over": 6, "percent_on": {"In": 1, "Ga": 0, "Zn": 16, "O": 83}}, "lowest_empty": {"atoms_that_it_is_spread_over": 144, "percent_on": {"In": 18, "Ga": 9, "Zn": 23, "O": 49}}}, "warnings_on_these_values": ["permittivities: soft_polar_mode"], "values": {"gap, in eV": {"r²SCAN": 1.35, "TASK": 2.33, "HSE06": 2.51, "HISS": 3.42, "DD-PBE0": 3.5, "DD-RSH-CAM": 4.33, "G₀W₀ on r²SCAN": 2.98}, "valence edge against a reference at the O atoms, in eV": {"r²SCAN": -10.11, "TASK": -10.6, "HSE06": -10.96, "HISS": -11.99, "DD-PBE0": -11.6, "DD-RSH-CAM": -12.46}, "conduction edge against a reference at the O atoms, in eV": {"r²SCAN": -8.75, "TASK": -8.27, "HSE06": -8.46, "HISS": -8.57, "DD-PBE0": -8.1, "DD-RSH-CAM": -8.13}, "electron's effective mass, in m₀": {"r²SCAN": 0.242, "TASK": 0.301, "HSE06": 0.271}, "optical permittivity ε∞": {"r²SCAN": 3.98, "DD-PBE0": 3.54}, "ions' part of the static permittivity": {"r²SCAN": 9.1}, "density, in g/cm³": {"r²SCAN": 5.62}, "mean In–O bond, in Å": {"r²SCAN": 2.179}, "mean Ga–O bond, in Å": {"r²SCAN": 1.874}, "mean Zn–O bond, in Å": {"r²SCAN": 1.996}, "mean number of bonds of In": {"r²SCAN": 5.5}, "mean number of bonds of Ga": {"r²SCAN": 4.17}, "mean number of bonds of Zn": {"r²SCAN": 4.06}, "mean number of bonds of O": {"r²SCAN": 3.56}}, "ageing_in_r²SCAN": {"trials": 345, "of_which_lowered_the_cell": 2, "lower_forms_taken": 1, "each_cell's_fall_in_energy_eV": [0.09], "like_trials_afterwards_at_random_sites": 24, "falls_of_over_0.04_eV_in_those": []}, "note_on_the_runs": "A run of the ageing, or of its test, holds dozens to hundreds of relaxations, of which only the longest gives the steps and atoms below. A figure in a warning there is one run's.", "run_times": ["anneals by molecular dynamics, and relaxations with a learned potential, and not DFT, 5 runs (162 atoms): 123 to 1,066 s each on one shared H100.", "r²SCAN relaxation of the atoms and the volume, in our DFT code (162 atoms): 17 s on one H200.", "r²SCAN relaxations that age the cell, in our DFT code, 2 runs (163 atoms): 25 to 1,214 s each on one H200.", "r²SCAN relaxation of the atoms and the volume, in our DFT code (162 atoms): 30 s on 16 vCPUs (AMD EPYC).", "permittivities by perturbation theory, in r²SCAN and then DD-PBE0, in our DFT code (162 atoms): 168 s on one H200.", "single points in r²SCAN, TASK, HSE06, HISS, DD-PBE0, DD-RSH-CAM, with the search for lower states, in our DFT code (162 atoms): 205 s on one H200.", "G₀W₀ on r²SCAN, in our DFT code (162 atoms): 35 s on one H200.", "effective masses by perturbation theory, in r²SCAN, TASK and HSE06, in our DFT code (162 atoms): 20 s on one H200.", "r²SCAN relaxations that test the cell's ageing, in our DFT code (161 atoms): 103 s on one H200."]}